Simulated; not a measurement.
{"formula": "Ti2Ni9In", "space_group": "P4/mmm", "property": "relaxed structure and formation energy", "method": {"name": "r²SCAN", "program": "dft", "known_error": "On magnetic metals in our tests, it missed measured formation enthalpies by 0.08 eV per atom and volumes by 2% on average. Its competing phases and elements may have used any of our builds. Put on one zero, their energies agreed within 0.13 meV per atom in nine of ten, but about one magnetic run in fifty ended in another state."}, "notes": ["A learned potential took the relaxation's first steps, and DFT finished it. No distortion of lower symmetry was looked for, except any that an order of spins or orbitals brings, so the crystal may be unstable against one.", "The hull is built from a list of measured and predicted phases of these elements, in the same method. Most of those were relaxed by a learned potential and then loosely by DFT, which in a few left the potential's cell as it was.", "In our tests the cohesive energies of 22 transition metals missed by 0.4 eV per atom on average, and a compound carries its elements' errors in proportion.", "The states at the Fermi level are averaged over about 0.1 eV.", "A label such as Ni1 counts that element's sites, in the structure's order.", "The formation energy is relative to ω-Ti (lower in r²SCAN than its usual form), ferromagnetic fcc Ni and tetragonal In.", "Our list of phases has no other structure of this formula, so none was compared."], "caution": "Some of these results are doubtful; see the notes after them.", "structure": {"cell": {"a": 3.614, "c": 10.822}, "sites": [["Ti", "2g", 0, 0, 0.3351], ["Ni", "1c", 0.5, 0.5, 0], ["Ni", "2e", 0, 0.5, 0.5], ["Ni", "2h", 0.5, 0.5, 0.3375], ["Ni", "4i", 0, 0.5, 0.1772], ["In", "1a", 0, 0, 0]], "relaxed_in": "r²SCAN", "before_relaxation": {"source": "a calculated one from the Alexandria database", "space_group": "P4/mmm", "cell": {"a": 3.652, "c": 10.957}, "sites": [["Ti", "2g", 0, 0, 0.3354], ["Ni", "1c", 0.5, 0.5, 0], ["Ni", "2e", 0, 0.5, 0.5], ["Ni", "2h", 0.5, 0.5, 0.3379], ["Ni", "4i", 0, 0.5, 0.1779], ["In", "1a", 0, 0, 0]]}}, "values": {"formation_energy_eV_per_atom": -0.33, "energy_above_hull_meV_per_atom": 18, "cohesive_energy_eV_per_atom": 4.8, "band_gap_eV": 0.0, "states_at_fermi_level_per_eV_per_atom": 0.49, "unenhanced_sommerfeld_coefficient_mJ_per_K2_per_mol_of_atoms": 1.15, "density_g_per_cm3": 8.68, "volume_Å3_per_atom": 11.78, "magnetic_order": "ferromagnetic", "kind_of_order_is_decided_in_this_method": false, "net_moment_μB_per_formula_unit": 0.48, "dimensions_of_bonding": 3, "is_polar": false, "nearest_neighbours_Å": {"Ti–Ni": 2.49, "Ni–Ni": 2.51, "Ni–In": 2.56}, "neighbours": {"Ti": "12 Ni (4 at 2.49, 4 at 2.54 and 4 at 2.56 Å) [cuboctahedron]", "Ni1": "4 In at 2.56 Å and 8 Ni at 2.63 Å [cuboctahedron]", "Ni2": "8 Ni (4 at 2.52 and 4 at 2.56 Å) and 4 Ti at 2.54 Å [cuboctahedron]", "Ni3": "8 Ni (4 at 2.51 and 4 at 2.52 Å) and 4 Ti at 2.56 Å [cuboctahedron]", "Ni4": "2 Ti at 2.49 Å, 8 Ni (2 at 2.51, 4 at 2.56 and 2 at 2.63 Å) and 2 In at 2.63 Å [cuboctahedron]", "In": "12 Ni (4 at 2.56 and 8 at 2.63 Å) [cuboctahedron]"}, "shortest_distances_of_other_pairs_Å": {"Ti–Ti": 3.57, "In–In": 3.61, "Ti–In": 3.63}, "lowest_mixture_of_other_formulas": [{"formula": "TiNi3", "space_group": "P6_3/mmc", "share_of_atoms": 0.667, "formation_energy_eV_per_atom": -0.465, "structure_is_from": "the Materials Project"}, {"formula": "NiIn", "space_group": "P6/mmm", "share_of_atoms": 0.167, "formation_energy_eV_per_atom": -0.222, "structure_is_from": "the Materials Project"}, {"formula": "Ni", "share_of_atoms": 0.167}], "energy_above_that_mixture_meV_per_atom": 18}, "notes_on_the_results": {"notes": ["The relaxed crystal is itself among the listed phases, one from Alexandria.", "The magnetic order is undecided, since no order with opposed spins was tried. DFT often gives a metal weak moments that the real one lacks, so this one's may not be real."]}, "run_times": {"relaxation_and_ground_state": ["The learned potential PET-OMat, first guess at the structure, which DFT may not use (12 atoms): 7 s on 4 vCPUs (AMD EPYC).", "r²SCAN single point, 5 runs (12 atoms): from 10 s (256 k-points, light settings) to 31 s (588 k-points) on 4 vCPUs (Intel Xeon), summing to 88 s.", "r²SCAN single point (12 atoms, 588 k-points, spin-polarised): 14 s on 16 vCPUs (Intel Xeon).", "r²SCAN relaxation (12 atoms, 256 k-points, spin-polarised, 5 steps): 14 s on 16 vCPUs (Intel Xeon).", "r²SCAN single point with band energies (12 atoms, 588 k-points, bands at 170 k-points, spin-polarised): 36 s on 16 vCPUs (Intel Xeon).", "Together these used 23 vCPU-minutes."]}}